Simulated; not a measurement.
{"formula": "BaCaSn", "space_group": "P6_3mc", "property": "Mössbauer parameters", "of": {"nucleus": "119Sn"}, "method": {"name": "r²SCAN", "program": "dft", "known_error": "In our tests its isomer shifts missed 27 measured ones by 0.12 mm/s on average, and its splittings were typically a quarter off, and too large for tin(II)."}, "notes": ["The parameters are for atoms at rest. Velocities are for the γ ray of 23.87 keV. The splitting has the sign of eQVzz, for the excited level's tabulated quadrupole moment Q of −132 mb (Stone, IAEA, INDC(NDS)-0833, 2021).", "The isomer shift is against CaSnO₃ or SnO₂, from the density at the nucleus by a straight line that is fitted to the measured shifts of 27 sites. How well it ranks similar crystals hasn't been tested.", "Spin–orbit coupling is left out, which can move the gradients at and beside Sn. In our tests it moved some heavy elements' by next to nothing, and Bi's in Bi₂Se₃ by over half."], "caution": "The crystal's structure or ground state is in some doubt; see the notes after the results.", "values": {"sites": {"Sn": {"isomer_shift_mm_per_s": 1.82, "quadrupole_splitting_mm_per_s": -0.73, "Vzz_1e21_V_per_m2": 8.76, "asymmetry": 0, "Vzz_axis": "along c"}}}, "structure": {"cell": {"a": 5.523, "c": 8.543}, "sites": [["Ba", "2a", 0, 0, 0], ["Ca", "2b", "1/3", "2/3", 0.2271], ["Sn", "2b", "1/3", "2/3", 0.7838]], "relaxed_in": "r²SCAN", "starting_structure": "a calculated one from the Open Quantum Materials Database"}, "ground_state": {"method": "r²SCAN", "program": "dft", "energy_above_hull_meV_per_atom": 93, "magnetic_order": "none"}, "notes_on_the_results": {"notes": ["By Löwdin's projections, Sn's valence shell holds 1.42 s and 3.50 p electrons, of which the p orbital along the axis of Vzz holds 1.12 electrons, and the two across it 1.19 each on average. These counts move charge from anions to cations, so they compare only between sites with like neighbours, and to about 0.03 electron. In our tests an imbalance of under 0.2 electron followed the gradient poorly. In a few test crystals an s electron was worth about +3.6 mm/s of shift, and a p electron −0.4.", "The remaining notes are on the crystal's structure and ground state.", "The crystal lies 93 meV per atom above another structure of this formula, one from the Materials Project in space group Pnma.", "In r²SCAN, a gap as narrow as this crystal's is often half the real one, or less."]}, "run_times": {"this_property": ["r²SCAN single point with electric field gradients (6 atoms, 245 k-points): 12 s on 4 vCPUs (Intel Xeon).", "r²SCAN single point (6 atoms, 245 k-points): 15 s on 4 vCPUs (Intel Xeon).", "Together these used 1.8 vCPU-minutes."]}}